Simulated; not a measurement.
{"series": "CH3C(CH3)O* → CH3CCH3* + O*, on the clean faces of conductors", "what_changes": "the face", "about": "These values are gathered from the members' own records, and the series may have further members that aren't given here. A pair of members is compared in the methods that have both. The methods disagree on it if two put it in opposite orders, each by more than any stated margin, and it's otherwise too close to tell if one is within that margin. Signs are counted likewise. A percentage is null where the mean size is within the margin. Agreement between methods doesn't show that they're right.", "quantities": [{"quantity": "the reaction's energy, in eV", "methods_and_checks": ["Plane-wave PAW DFT. rev-vdW-DF2 made the structures and vibrations, from starts that learned potentials proposed, and r²SCAN+rVV10, optB88-vdW and RPBE are single points on those structures. optB88-vdW is close kin to rev-vdW-DF2, so their agreement shows little, and RPBE has no dispersion, so it binds large fragments too weakly. A star marks what is adsorbed. Each fragment is alone in its cell on a clean face, where a film that grows is crowded and rough. Energies are electronic, with no zero-point energy unless they say so. Against 9 binding energies of H, O and small molecules on Ru, Rh and Ir, derived from measurements, the mean absolute error was 0.33 eV (29% of the mean size) in rev-vdW-DF2, 0.49 (43%) in r²SCAN+rVV10, 0.33 (29%) in optB88-vdW and 0.29 (25%) in RPBE. In rev-vdW-DF2, all of them were too strong. RPBE's error is mostly that of NH₃ and two alkanes, which it binds too weakly or not at all. In rev-vdW-DF2, 7 differences between them of over 0.2 eV (0.61 on average) were 25% off, and 100% had the right sign. So rev-vdW-DF2 missed our pass mark (0.2 eV and 25%, with differences under 50% off and 85% right in sign). Trends between faces are barely tested. No measured case had a halogen, a precursor or a large ligand, or was on Mo or a compound."], "members": [{"member": "Al₃Ti(110)", "rev-vdW-DF2": -1.17, "r²SCAN+rVV10": -1.21, "optB88-vdW": -1.25, "RPBE": -1.22}, {"member": "C49-TiSi₂(021)", "note": "CH3C(CH3)O* moves an atom of the slab by 0.86 Å, so it doesn't simply lie on the face as that was cut.", "rev-vdW-DF2": -0.58, "r²SCAN+rVV10": -0.58, "optB88-vdW": -0.61, "RPBE": -0.46}, {"member": "C54-TiSi₂(111)", "rev-vdW-DF2": -0.52, "r²SCAN+rVV10": -0.56, "optB88-vdW": -0.54, "RPBE": -0.5}, {"member": "TiN(100)", "rev-vdW-DF2": 0.43, "r²SCAN+rVV10": 0.43, "optB88-vdW": 0.44, "RPBE": 0.46}, {"member": "W(110)", "rev-vdW-DF2": -1.27, "r²SCAN+rVV10": -1.5, "optB88-vdW": -1.11, "RPBE": -1.09}, {"member": "γ-TiAl(110)", "rev-vdW-DF2": -0.84, "r²SCAN+rVV10": -0.82, "optB88-vdW": -0.91, "RPBE": -0.92}], "agreement": {"margin": 0.05, "all methods but RPBE": {"on_each_member's_sign": {"agree": 6, "disagree": 0}, "on_each_pair's_order": {"agree": 13, "disagree": 1, "too_close_to_tell": 1}}, "all methods": {"on_each_member's_sign": {"agree": 6, "disagree": 0}, "on_each_pair's_order": {"agree": 13, "disagree": 1, "too_close_to_tell": 1}}, "r²SCAN+rVV10 against rev-vdW-DF2": {"on_each_member's_sign": {"agree": 6, "disagree": 0}, "on_each_pair's_order": {"agree": 14, "disagree": 0, "too_close_to_tell": 1}, "mean_difference": -0.0483, "mean_absolute_difference_as_percent_of_the_mean_size": 6.9, "mean_absolute_difference_in_changes_between_members_as_percent_of_their_mean_size": 13.2}, "optB88-vdW against rev-vdW-DF2": {"on_each_member's_sign": {"agree": 6, "disagree": 0}, "on_each_pair's_order": {"agree": 14, "disagree": 1}, "mean_difference": -0.005, "mean_absolute_difference_as_percent_of_the_mean_size": 7.7, "mean_absolute_difference_in_changes_between_members_as_percent_of_their_mean_size": 13.5}, "RPBE against rev-vdW-DF2": {"on_each_member's_sign": {"agree": 6, "disagree": 0}, "on_each_pair's_order": {"agree": 13, "disagree": 1, "too_close_to_tell": 1}, "mean_difference": 0.0367, "mean_absolute_difference_as_percent_of_the_mean_size": 10.0, "mean_absolute_difference_in_changes_between_members_as_percent_of_their_mean_size": 17.0}}}, {"quantity": "the barrier, as the rise from the reactants to the highest of them, the top and the products, in eV", "methods_and_checks": ["Plane-wave PAW DFT. rev-vdW-DF2 made the structures and vibrations, from starts that learned potentials proposed, and r²SCAN+rVV10, optB88-vdW and RPBE are single points on those structures. optB88-vdW is close kin to rev-vdW-DF2, so their agreement shows little, and RPBE has no dispersion, so it binds large fragments too weakly. A star marks what is adsorbed. Each fragment is alone in its cell on a clean face, where a film that grows is crowded and rough. Energies are electronic, with no zero-point energy unless they say so. Against 15 barriers of small molecules on Ru, Rh, Ir and NiAl, derived from measurements (three are those of functionals that match molecular beams, one of them RPBE), the mean absolute error was 0.41 eV (46% of the mean size) in rev-vdW-DF2, 0.50 (55%) in r²SCAN+rVV10, 0.35 (39%) in optB88-vdW and 0.16 (18%) in RPBE. On average rev-vdW-DF2 put the 7 from the gas 0.56 eV (77%) too low, the 5 splittings on the surface 0.29 eV (31%) too low and the 3 recombinations 0.28 eV (22%) too high. In rev-vdW-DF2, 29 differences between them of over 0.2 eV (0.87 on average) were 58% off, and 86% had the right sign. So rev-vdW-DF2 missed our pass mark (0.2 eV and 25%, with differences under 50% off and 85% right in sign). RPBE met it. Trends between faces are barely tested. No measured case had a halogen, a precursor or a large ligand, or was on Mo or a silicide."], "members": [{"member": "Al₃Ti(110)", "rev-vdW-DF2": 0.25, "r²SCAN+rVV10": 0.21, "optB88-vdW": 0.19, "RPBE": 0.19}, {"member": "C49-TiSi₂(021)", "note": "CH3C(CH3)O* moves an atom of the slab by 0.86 Å, so it doesn't simply lie on the face as that was cut.", "rev-vdW-DF2": 0.53, "r²SCAN+rVV10": 0.52, "optB88-vdW": 0.51, "RPBE": 0.44}, {"member": "C54-TiSi₂(111)", "rev-vdW-DF2": 0.53, "r²SCAN+rVV10": 0.52, "optB88-vdW": 0.48, "RPBE": 0.6}, {"member": "TiN(100)", "rev-vdW-DF2": 0.82, "r²SCAN+rVV10": 0.85, "optB88-vdW": 0.73, "RPBE": 0.7}, {"member": "W(110)", "rev-vdW-DF2": 0.21, "r²SCAN+rVV10": 0.21, "optB88-vdW": 0.18, "RPBE": 0.19}, {"member": "γ-TiAl(110)", "note": "The minimum just after the top lies 0.31 eV below the products apart, so the way back from there is that much higher.", "rev-vdW-DF2": 0.24, "r²SCAN+rVV10": 0.23, "optB88-vdW": 0.21, "RPBE": 0.15}], "agreement": {"margin": 0.05, "all methods but RPBE": {"on_each_member's_sign": {"agree": 6, "disagree": 0}, "on_each_pair's_order": {"agree": 11, "disagree": 0, "too_close_to_tell": 4}}, "all methods": {"on_each_member's_sign": {"agree": 6, "disagree": 0}, "on_each_pair's_order": {"agree": 11, "disagree": 0, "too_close_to_tell": 4}}, "r²SCAN+rVV10 against rev-vdW-DF2": {"on_each_member's_sign": {"agree": 6, "disagree": 0}, "on_each_pair's_order": {"agree": 11, "disagree": 0, "too_close_to_tell": 4}, "mean_difference": -0.00667, "mean_absolute_difference_as_percent_of_the_mean_size": 3.9, "mean_absolute_difference_in_changes_between_members_as_percent_of_their_mean_size": 9.0}, "optB88-vdW against rev-vdW-DF2": {"on_each_member's_sign": {"agree": 6, "disagree": 0}, "on_each_pair's_order": {"agree": 11, "disagree": 0, "too_close_to_tell": 4}, "mean_difference": -0.0467, "mean_absolute_difference_as_percent_of_the_mean_size": 10.9, "mean_absolute_difference_in_changes_between_members_as_percent_of_their_mean_size": 11.0}, "RPBE against rev-vdW-DF2": {"on_each_member's_sign": {"agree": 6, "disagree": 0}, "on_each_pair's_order": {"agree": 11, "disagree": 0, "too_close_to_tell": 4}, "mean_difference": -0.0517, "mean_absolute_difference_as_percent_of_the_mean_size": 17.4, "mean_absolute_difference_in_changes_between_members_as_percent_of_their_mean_size": 28.3}}}]}